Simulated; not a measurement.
{"formula": "Rh6AuGa5", "space_group": "Cmmm", "property": "electric field gradients and quadrupole couplings", "method": {"name": "r²SCAN", "program": "dft", "known_error": "In our tests on 74 crystals, 83 quadrupole couplings of various elements lay typically 10% from the measured ones, and within 25% four times in five, though small ones can be far off."}, "notes": ["Spin–orbit coupling is left out, which can move the gradients at and beside Au. In our tests it moved some heavy elements' by next to nothing, and Bi's in Bi₂Se₃ by over half."], "caution": "Some of these results are doubtful; see the notes after them.", "values": {"sites": null}, "structure": {"cell": {"a": 4.266, "b": 12.82, "c": 6.114}, "sites": [["Rh", "4k", 0, 0, 0.2686], ["Rh", "8n", 0, 0.3269, 0.2542], ["Au", "2b", 0.5, 0, 0], ["Ga", "2c", 0.5, 0, 0.5], ["Ga", "4i", 0, 0.1612, 0], ["Ga", "4j", 0, 0.1668, 0.5]], "relaxed_in": "r²SCAN", "starting_structure": "a calculated one from the Alexandria database"}, "ground_state": {"method": "r²SCAN", "program": "dft", "energy_above_hull_meV_per_atom": 20, "magnetic_order": "none"}, "notes_on_the_results": {"notes": ["The gradients are for atoms at rest. Vzz is the tensor's principal value of largest size, in 10²¹ V/m², and η its asymmetry. C_Q is the size of eQVzz/h, for ¹⁹⁷Au, which has spin 3/2 and Q = +547 mb (Stone, IAEA, INDC(NDS)-0833, 2021). A site's number counts its element's sites in the structure's order. None is given as a value, since a gradient at Au didn't settle.", "The gradient at Au didn't settle, since its Vzz of about −1.51 changes by 0.40 on a coarser mesh of k-points.", "Vzz at other sites: Rh1 +5.34, Rh2 −3.35, Ga1 +4.70, Ga2 +0.62, Ga3 +2.06 (with η = 0.84, so of unsure sign).", "At another element's site that isn't called unsure, a coarser mesh of k-points may change the gradient by up to a quarter, or by 0.04 × 10²¹ V/m² where it is small."]}, "run_times": {"this_property": ["r²SCAN single point with electric field gradients (12 atoms, 1,050 k-points, 800 eV cutoff): 58 s on 16 vCPUs (AMD EPYC).", "r²SCAN single point with electric field gradients (12 atoms, 540 k-points, 800 eV cutoff): 86 s on 4 vCPUs (AMD EPYC).", "Together these used 21 vCPU-minutes."]}}